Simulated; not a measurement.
{"formula": "La4Cu6MnS10", "space_group": "P-1", "property": "electric field gradients and quadrupole couplings", "method": {"name": "r²SCAN", "program": "dft", "known_error": "In our tests on 74 crystals, none a known magnet or with a U, 83 quadrupole couplings lay typically 10% from the measured ones, but small ones can be far off, and in four salts with nearly degenerate d orbitals Fe's Mössbauer splittings were mostly 1.6 to 3 times too large."}, "notes": ["The gradients are for atoms at rest. Vzz is the tensor's principal value of largest size. A coupling is the size of eQVzz/h, for the isotope's tabulated quadrupole moment Q (Stone, IAEA, INDC(NDS)-0833, 2021). A site's number counts its element's sites in the structure's order.", "The gradients are those of the magnetic state, whose order, uneven filling of the orbitals or slight distortion can give a site a gradient or an asymmetry that the structure's symmetry forbids. Where it makes a site's atoms differ, the largest is given. An NQR line leaves out the hyperfine field of that order, which would split it.", "The remaining notes are on the crystal's structure and ground state.", "r²SCAN can choose the wrong magnetic order, or give one to a crystal that really has none."], "caution": "Some of these results are doubtful; see the notes after them.", "values": {"sites": {"La1": {"Vzz_1e21_V_per_m2": -7.95, "asymmetry": 0.5, "isotope": "139La", "quadrupole_coupling_size_MHz": 39.6, "highest_NQR_line_MHz": 8.27}, "La2": {"Vzz_1e21_V_per_m2": -6.33, "asymmetry": 0.3, "isotope": "139La", "quadrupole_coupling_size_MHz": 31.6, "highest_NQR_line_MHz": 6.7}, "Cu1": {"Vzz_1e21_V_per_m2": -0.71, "asymmetry": 0.92, "Vzz_axis": "at 33° to its shortest bond (to S)", "isotope": "63Cu", "quadrupole_coupling_size_MHz": 3.75, "highest_NQR_line_MHz": 2.12}, "Cu2": {"Vzz_1e21_V_per_m2": -0.97, "asymmetry": 0.75, "Vzz_axis": "at 69° to its shortest bond (to S)", "isotope": "63Cu", "quadrupole_coupling_size_MHz": 5.15, "highest_NQR_line_MHz": 2.81}, "Cu3": {"Vzz_1e21_V_per_m2": 2.05, "asymmetry": 0.77, "Vzz_axis": "towards a neighbouring S", "isotope": "63Cu", "quadrupole_coupling_size_MHz": 10.9, "highest_NQR_line_MHz": 5.96}, "Mn": {"Vzz_1e21_V_per_m2": 3.56, "asymmetry": 0.43, "isotope": "55Mn", "quadrupole_coupling_size_MHz": 28.4, "highest_NQR_line_MHz": 8.24}, "S1": {"Vzz_1e21_V_per_m2": 6.91, "asymmetry": 0.6, "isotope": "33S", "quadrupole_coupling_size_MHz": 11.6, "highest_NQR_line_MHz": 6.13}, "S2": {"Vzz_1e21_V_per_m2": 6.77, "asymmetry": 0.64, "isotope": "33S", "quadrupole_coupling_size_MHz": 11.4, "highest_NQR_line_MHz": 6.06}, "S3": {"Vzz_1e21_V_per_m2": -2.54, "asymmetry": 0.49, "isotope": "33S", "quadrupole_coupling_size_MHz": 4.27, "highest_NQR_line_MHz": 2.22}, "S4": {"Vzz_1e21_V_per_m2": 4.21, "asymmetry": 0.86, "isotope": "33S", "quadrupole_coupling_size_MHz": 7.06, "highest_NQR_line_MHz": 3.94}, "S5": {"Vzz_1e21_V_per_m2": 4.55, "asymmetry": 0.57, "isotope": "33S", "quadrupole_coupling_size_MHz": 7.64, "highest_NQR_line_MHz": 4.02}}}, "structure": {"cell": {"a": 6.604, "b": 7.301, "c": 8.822, "alpha": 83.56, "beta": 74.3, "gamma": 89.86}, "sites": [["La", "2i", 0.2234, 0.426, 0.6722], ["La", "2i", 0.4421, 0.0899, 0.2523], ["Cu", "2i", 0.057, 0.8391, 0.5492], ["Cu", "2i", 0.1671, 0.4041, 0.0734], ["Cu", "2i", 0.2764, 0.7039, 0.1543], ["Mn", "1a", 0, 0, 0], ["S", "2i", 0.0293, 0.9142, 0.283], ["S", "2i", 0.1802, 0.4069, 0.3315], ["S", "2i", 0.1804, 0.6924, 0.9187], ["S", "2i", 0.372, 0.2056, 0.9258], ["S", "2i", 0.41, 0.7707, 0.4997]], "relaxed_in": "r²SCAN", "starting_structure": "a measured one from the Crystallography Open Database"}, "ground_state": {"method": "r²SCAN", "program": "dft", "energy_above_hull_meV_per_atom": 6, "magnetic_order": "antiferromagnetic"}, "notes_on_the_results": {"notes": ["By Löwdin's projections, Cu1's d orbitals hold 9.78 electrons, and dxy + dx²−y² − (dxz + dyz)/2 − dz² is +0.02, with z along the axis of Vzz; Cu2's d orbitals hold 9.77 electrons, and dxy + dx²−y² − (dxz + dyz)/2 − dz² is −0.04, with z along the axis of Vzz; Cu3's d orbitals hold 9.79 electrons, and dxy + dx²−y² − (dxz + dyz)/2 − dz² is −0.01, with z along the axis of Vzz. These counts move charge from anions to cations, so they compare only between sites with like neighbours, and to about 0.03 electron. A positive imbalance makes Vzz more positive, but uneven p orbitals, which aren't counted, often outweigh it.", "Where the asymmetry is near 1, Vzz's sign and axis say little.", "The remaining notes are on the crystal's structure and ground state.", "Without a U, the gap in r²SCAN of a compound with moments on an open d shell can be several times too narrow."]}, "run_times": {"this_property": ["r²SCAN single point with electric field gradients (42 atoms, 48 k-points, spin-polarised): 2.0 min on 16 vCPUs (AMD EPYC).", "r²SCAN single point (42 atoms, 48 k-points, spin-polarised): 2.5 min on 16 vCPUs (AMD EPYC).", "Together these used 71 vCPU-minutes."]}}